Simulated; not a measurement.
{"formula": "NaAgCuBr5", "space_group": "C2/c", "property": "Bader charges", "method": {"name": "r²SCAN+U+rVV10 (U = 3 eV on Cu), with Bader's analysis of the density", "program": "our DFT code", "known_error": "In our tests on over 100 crystals, our DFT code's and VASP's mean charges of an element differed by 0.01 e in the median, and by about 0.3 e at most, in perchlorates, where our DFT code's match a calculation with all the electrons."}, "notes": ["Sites are numbered by element in the order of the structure's list, and are given only where an element's atoms differ by 0.05 e or more.", "A Bader charge is not an oxidation state: in a salt it's usually smaller, and in an alloy it also counts how the atoms share the space.", "Our own script averages the atoms' charges, and gives any maximum of the density on a bond between two like atoms of a non-metal or metalloid to those atoms.", "The remaining notes are on the crystal's structure and ground state.", "In our tests on five chlorides and bromides, the gap in r²SCAN with a U was up to 1.5 eV too narrow.", "r²SCAN+U+rVV10 can choose the wrong magnetic order, or give one to a crystal that really has none.", "Where Cu is beyond divalent, the gap and the moments can be false: r²SCAN with a U gave both to LaCuO₃, whose films are paramagnetic metals (Wang et al., arXiv:2504.07369, 2025)."], "structure": {"cell": {"a": 8.092, "b": 12.556, "c": 9.516, "beta": 112.34}, "sites": [["Na", "4e", 0, 0.3168, 0.25], ["Ag", "4a", 0, 0, 0], ["Cu", "4e", 0, 0.653, 0.25], ["Br", "4e", 0, 0.0806, 0.25], ["Br", "8f", 0.0752, 0.2297, 0.5888], ["Br", "8f", 0.161, 0.4771, 0.9351]], "relaxed_in": "r²SCAN+U+rVV10 (U = 3 eV on Cu)", "starting_structure": "a calculated one from the Alexandria database"}, "values": {"mean_charges_e": {"Na": 0.9, "Ag": 0.67, "Cu": 0.75, "Br": -0.46}, "charges_of_unlike_sites_e": {"Br1": -0.39, "Br2": -0.56, "Br3": -0.4}, "mean_basin_volumes_Å3": {"Na": 11.1, "Ag": 17.9, "Cu": 14.8, "Br": 35.9}}, "ground_state": {"method": "r²SCAN+U+rVV10", "program": "our DFT code", "energy_above_hull_meV_per_atom": 81, "magnetic_order": "antiferromagnetic"}, "run_times": {"this_property": ["Our DFT code, r²SCAN+U+rVV10 single point with Bader charges (32 atoms, 120 k-points, spin-polarised): 4.8 min on 16 vCPUs (Intel Xeon)."]}}